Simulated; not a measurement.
{"material": "amorphous C₈₅Si₉N₆ at 3.176 g/cm³", "nominal_atomic_percent": {"C": 85.0, "N": 6.0, "Si": 9.0}, "how_its_cells_were_made": "Learned potentials (NEPs) cooled 6 melts of about 100 atoms (starting temperature 5200 to 5900 K) at 12 to 210 K/ps, at the stated density. Of several coolings of each, the amorphous one of lowest energy was annealed by the learned potential PET-MAD. The amorphous ones were 6 from NEP89. VASP, in r²SCAN+rVV10 without spin, then relaxed each glass's atoms at 0 K. Springs hindered gas molecules from forming while it was hot. The density is an input. So fast a quench leaves far more dangling bonds than a real film has, and the composition may really crystallise or unmix.", "cell": "Number 5 of 5. One cell's values scatter about the glass's.", "atoms_in_the_cell": {"C": 85, "N": 6, "Si": 9}, "structure": {"method": "A learned potential's quench, last relaxed in r²SCAN+rVV10 by our DFT code.", "cubic_cell_side_angstrom": 8.921, "positions_angstrom": {"C": [[0.82, 0.84, 8.33], [0.4, 3.11, 8.46], [0.82, 7.4, 4.34], [0.33, 6.68, 2.29], [6.31, 5.36, 0.59], [7.08, 7.85, 1.01], [8.56, 7.4, 3.42], [2.74, 2.35, 0.1], [4.67, 3.9, 8.71], [7.55, 1.49, 7.53], [8.78, 3.94, 3.39], [8.5, 5.97, 1.44], [1.63, 6.19, 2.57], [6.46, 0.67, 2.72], [6.08, 3.43, 8.18], [7.01, 7.08, 5.37], [2.46, 5.29, 1.64], [5.33, 1.66, 0.63], [6.92, 8.6, 5.6], [3.78, 6.01, 1.04], [7.25, 3.13, 1.63], [0.53, 2.8, 5.42], [6.66, 7.64, 8.48], [2.81, 0.66, 2.52], [7.9, 4.93, 4.21], [5.49, 4.61, 6.03], [4.27, 6.0, 4.07], [8.85, 1.82, 8.17], [0.3, 5.85, 6.17], [7.85, 0.16, 6.75], [5.97, 8.55, 1.81], [4.11, 2.62, 0.35], [8.42, 4.13, 8.8], [7.93, 0.1, 3.23], [1.71, 3.38, 8.87], [7.42, 6.47, 3.97], [0.98, 8.17, 5.42], [4.98, 0.22, 0.83], [7.07, 6.25, 1.54], [4.91, 4.92, 0.92], [1.97, 1.89, 2.3], [2.25, 1.01, 8.53], [6.08, 3.28, 2.5], [3.54, 8.7, 1.43], [6.27, 1.98, 1.84], [0.12, 5.02, 5.15], [7.97, 6.58, 6.59], [5.15, 0.82, 7.31], [2.43, 1.26, 5.0], [6.64, 4.2, 6.93], [5.38, 7.43, 2.53], [6.47, 6.18, 8.3], [1.62, 4.74, 0.53], [6.09, 1.84, 8.08], [3.77, 8.28, 4.29], [8.37, 8.66, 1.02], [2.4, 4.14, 4.16], [5.16, 8.51, 8.33], [3.25, 8.12, 6.73], [5.26, 5.22, 3.28], [4.34, 8.1, 5.69], [6.32, 6.3, 2.86], [1.03, 1.56, 5.4], [0.11, 0.41, 5.65], [7.05, 3.94, 0.34], [4.16, 7.29, 3.37], [8.73, 0.56, 2.06], [3.77, 7.8, 8.12], [5.45, 0.21, 5.88], [4.0, 7.26, 1.91], [0.19, 5.08, 0.57], [2.86, 5.53, 4.58], [8.58, 3.04, 2.38], [1.96, 7.67, 6.34], [0.93, 3.93, 4.52], [7.14, 5.58, 7.32], [1.66, 6.21, 6.62], [0.59, 1.85, 2.21], [7.86, 0.58, 4.66], [8.01, 7.88, 7.61], [2.93, 0.39, 3.91], [2.72, 8.58, 0.14], [1.83, 6.43, 3.89], [4.91, 4.2, 2.22], [0.27, 8.43, 8.69]], "N": [[2.81, 5.52, 6.07], [3.6, 6.4, 8.52], [1.51, 7.72, 0.11], [7.18, 1.9, 4.8], [4.73, 2.64, 4.32], [3.23, 2.96, 6.68]], "Si": [[3.27, 1.25, 6.88], [1.89, 6.2, 8.4], [3.06, 3.63, 2.48], [5.27, 6.37, 5.6], [5.64, 1.27, 4.35], [6.02, 3.91, 4.27], [3.25, 2.84, 5.02], [3.93, 4.44, 7.04], [7.76, 2.82, 6.15]]}}, "density": {"method": "It's an input.", "g_per_cm3": 3.18}, "pressure": {"method": "The static pressure at that density, in r²SCAN+rVV10 by our DFT code.", "known_error": "It was within 1.5 GPa of VASP's in 19 films. It depends on the quench, and isn't a prediction of a deposited film's stress.", "gpa": 9.3}, "thermal_conductivity": {"method": "Calculated by the harmonic theory of Allen and Feldman, in r²SCAN+rVV10 without spin, by our plane-wave PAW DFT code. That relaxed the cell's atoms again at its volume, to 0.003 eV/Å, and found its force constants by perturbation theory, at 500 eV and the k-point (¼, ¼, ¼). They were interpolated to 4×4×4 wavevectors. The long-ranged forces of the Born charges are left out in this cell, where the filled and empty levels at that k-point, which may be a defect's, lie within 0.5 eV, and the levels there are smeared by 0.05 eV. A mode's diffusivity sums its couplings to the others by the heat flux, and we gave that sum's delta function a Gaussian's standard deviation of 2.7 meV, which is four spacings of the lower half of the modes. The modes have Bose–Einstein statistics, and the structure is frozen at every temperature. Anharmonicity, the long free paths of sound waves, any electrons' heat and a film's interfaces are left out.", "known_error": "It failed its check, and can read far too low. For 17 films of silicon nitride, silicon and carbon at room temperature, it gave a median 0.7 of the measured value, and 0.4 to 1.0 for eight in ten. It told them apart no better than one constant does. Hydrogenated silicon came out at a third of the measured value, and a bulk diamond-like carbon at under a tenth. Three carbon films read 0.8 to 1.5 at room temperature, and 0.4 to 0.9 at 100 K.", "cautions": ["Some of these results are doubtful; see the notes after them."], "at_300_k_w_per_m_k": 1.79, "along_x_y_and_z_at_300_k_w_per_m_k": [1.79, 1.95, 1.63], "by_temperature_w_per_m_k": {"100 K": 0.431, "150 K": 0.809, "200 K": 1.18, "250 K": 1.51, "300 K": 1.79, "400 K": 2.21, "500 K": 2.48, "600 K": 2.65}, "notes_on_the_results": {"cautions": ["In this cell, halving or doubling the Gaussian changes the value at 300 K by 12%.", "In this cell, halving or doubling the Gaussian changes the value at 100 K by 37%."]}}, "notes_on_the_results": {"remarks": ["One melt gave no relaxation. The relaxation stalled."]}, "run_times": ["r²SCAN+rVV10 relaxation, perturbation theory and Allen–Feldman sums in our DFT code (100 atoms): 298 s on 16 vCPUs (AMD EPYC)."]}